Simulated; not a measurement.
{"material": "amorphous SiO₂/largely crystalline HfO₂ with an oxide layer of 75% Sc and 25% V", "family": "dipole layers between amorphous silica and largely crystalline hafnia", "design": {"dopant": "V", "codopant": "Sc", "share": 75}, "added_cations_1e14_per_cm2": {"Sc": 5.44, "V": 1.81}, "method": "Learned potentials made this structure. NEP89 quenched the two films, and PET-MAD relaxed them, and then, with every mass set to 25 u, melted the middle of the stack at 5000 K, held it at 3200 K for 4.5 ps, cooled it to 1400 K in 9 ps and then to 100 K, and relaxed it. r²SCAN at 500 eV (PAW, Γ point, dipole correction) then relaxed it for up to 12 steps, towards 0.12 eV/Å. Atoms tagged 0 stayed where the potentials put them, and those tagged 2 moved as one body. The undoped stacks' and crystalline oxides' values were calculated beforehand in the DFT code, with the same PAW files. A threshold shift is the vacuum step of a blank, which is the same stack with a layer of HfO₂, less this stack's.", "check_against_measurements": "This method missed its check: for six elements, differences between mean shifts were 0.32 V off, where 0.25 was allowed and predicting no change gives 0.44. That supports a large change's direction, and not its size. The other quantities are unchecked. Measured with Sc alone, in other stacks: −0.05 V for a whole film of its oxide, with fixed charge taken out (Adachi et al., ECS Transactions 11(4), 157, 2007). No measured shift was compared for V.", "limits": "There is no silicon channel, gate metal or fixed charge, and the layer was put at the interface by hand. The potentials have no explicit long-range electrostatics. PET-MAD's energies favour large dipoles more than r²SCAN's do, so it probably exaggerates differences between layers. The slab's free faces can set its gap. The melt's height is fixed by an assumed volume for each oxide, which the added thickness mostly repeats.", "note": "This is one small glass. Its step scatters from glass to glass by 0.6 to 1.2 V, depending on the layer, so only the mean of many is a prediction. A state's shares are as the DFT code divides it among the atoms, and another division would give other shares.", "zero_of_the_shifts": "The blank only adds HfO₂ to HfO₂, which should shift nothing, yet its vacuum step lies 0.26 ± 0.05 V from that of the stack with no layer, for an unknown cause. So the zero of these shifts is unsure by about that much, and those from the blank were mostly more negative than the measured ones. This layer's mean shift is negative from the blank and positive from the stack with no layer, so the calculation doesn't show which way it moves a threshold.", "threshold_shift_of_all_cells_V": {"mean": -0.195, "standard_error": 0.083, "cells": 126, "mean_from_the_stack_with_no_layer": 0.074}, "r2SCAN": {"vacuum_step_hafnia_less_silica_eV": -0.969, "slab_gap_eV": 1.903, "highest_filled_state_shares": {"Si": 0.02, "O": 0.94, "Hf": 0.03, "Sc": 0.01, "V": 0.0}, "lowest_empty_state_shares": {"Si": 0.0, "O": 0.23, "Hf": 0.03, "Sc": 0.01, "V": 0.73}, "threshold_shift_V": -0.404, "largest_force_left_eV_per_angstrom": 0.113, "dopants": {"Sc": {"effective_coordination_number": 4.88, "oxygen_bond_angstrom": 2.07, "share_of_its_oxygens_on_Si": 0.56, "share_of_its_oxygens_on_Hf": 0.48}, "V": {"effective_coordination_number": 4.59, "oxygen_bond_angstrom": 1.774, "share_of_its_oxygens_on_Si": 0.2, "share_of_its_oxygens_on_Hf": 0.7}}, "Si_O_Si_bridges": 39, "oxygens_on_one_Si": 18, "O_O_bonds": 0}, "structure_from_the_learned_potentials": {"cell_angstrom": [10.5, 10.5, 29.0], "elements": "Si Si Si O Si O Si O O O O Si Si Si Si O O Si O Si Si O O Si O Si O O Si O O Si O Si O Si Si O Si Si Si O O O O O O O O Si O O O O Si O O O O O O O O O O O O O O O O O O Hf Hf O O O O O O O O O Hf O O O O O O O O Hf O O O Hf O Hf O O Hf O Hf Hf Hf O O O Hf O O Hf Hf O O Hf O O Hf Hf O O O Hf Hf O O Hf Hf O Hf O O O O Hf Hf O O Hf O O O O Sc O Sc Sc O Sc O O O O O V Sc O O O O Sc V O", "tags": "1011110001110111010111011010011010000100011100000101010010010000010101112111121121112221222121112212112211222222221122221121211112112121121212211111111111111111111111", "positions_angstrom": [[3.801, 5.226, 13.652], [4.583, 10.281, 6.188], [4.296, 6.702, 10.809], [10.198, 9.442, 12.765], [0.712, 8.352, 12.058], [7.863, 3.888, 10.183], [7.96, 3.932, 8.574], [3.571, 0.845, 5.431], [2.392, 4.998, 7.693], [2.19, 9.016, 12.154], [5.586, 6.363, 9.811], [8.344, 5.122, 11.24], [2.43, 1.911, 5.948], [3.773, 9.076, 12.512], [4.522, 1.176, 11.238], [3.428, 0.712, 10.084], [4.439, 0.126, 7.791], [0.524, 2.927, 15.25], [9.932, 1.533, 7.447], [9.19, 3.178, 13.101], [7.75, 0.964, 11.24], [4.078, 5.62, 12.021], [4.771, 2.489, 8.969], [3.653, 9.935, 16.502], [4.332, 2.724, 11.62], [3.667, 1.329, 8.593], [3.021, 6.535, 9.839], [2.744, 3.464, 5.519], [8.448, 7.494, 6.745], [5.215, 5.617, 14.402], [4.503, 8.195, 11.338], [3.612, 7.319, 6.476], [0.424, 4.55, 15.38], [7.721, 10.218, 6.007], [0.664, 5.128, 5.827], [2.115, 6.365, 8.524], [6.062, 6.389, 8.214], [8.38, 2.026, 12.275], [2.249, 4.91, 6.068], [8.604, 1.15, 8.3], [9.87, 1.815, 5.843], [4.35, 0.098, 12.408], [0.122, 8.253, 10.505], [8.793, 6.331, 10.241], [9.361, 3.34, 5.506], [0.924, 1.578, 5.378], [7.606, 2.42, 8.116], [9.434, 7.773, 8.023], [8.337, 8.736, 5.705], [9.957, 7.191, 9.477], [4.711, 6.505, 7.354], [6.194, 1.355, 10.828], [7.852, 10.403, 7.62], [7.594, 10.033, 11.957], [9.651, 4.77, 6.249], [9.295, 4.494, 7.822], [0.618, 6.18, 9.04], [6.132, 10.405, 5.662], [3.072, 6.178, 5.419], [9.554, 4.402, 12.048], [4.128, 8.732, 5.889], [7.008, 7.414, 7.439], [8.808, 6.131, 5.915], [6.715, 4.896, 8.204], [2.352, 7.602, 7.485], [4.244, 8.474, 13.916], [8.712, 0.802, 5.264], [0.635, 6.979, 12.866], [2.51, 1.845, 7.575], [8.706, 0.895, 9.9], [7.026, 5.285, 12.112], [0.074, 2.56, 13.713], [8.673, 1.762, 23.663], [3.284, 6.993, 19.523], [8.636, 10.247, 19.443], [1.617, 3.936, 18.146], [4.38, 1.763, 20.002], [8.643, 3.513, 21.708], [6.892, 3.056, 18.743], [9.417, 1.719, 19.683], [0.988, 8.748, 23.736], [4.615, 8.605, 19.98], [7.346, 5.403, 19.641], [4.506, 5.268, 20.06], [4.797, 5.25, 22.193], [8.676, 8.754, 23.672], [8.64, 0.001, 21.716], [8.966, 6.203, 15.317], [5.917, 3.504, 21.896], [3.427, 1.755, 23.675], [8.646, 7.012, 21.707], [4.721, 6.818, 17.884], [0.673, 7.007, 21.907], [3.128, 3.572, 19.629], [5.334, 1.956, 16.228], [9.887, 5.325, 20.143], [3.429, 8.745, 23.663], [7.387, 7.003, 23.289], [8.187, 7.535, 13.015], [10.053, 5.258, 22.194], [4.402, 3.64, 18.069], [6.751, 0.15, 18.497], [7.382, 3.508, 23.289], [3.394, 6.984, 21.715], [8.583, 7.078, 19.585], [5.935, 8.722, 18.478], [10.053, 8.753, 22.206], [3.388, 0.007, 21.718], [3.388, 3.495, 21.709], [3.427, 5.241, 23.669], [10.054, 1.756, 22.201], [0.986, 1.756, 23.731], [0.984, 5.256, 23.727], [7.384, 0.005, 23.297], [8.523, 7.971, 16.189], [2.096, 8.679, 19.532], [0.665, 3.506, 21.91], [2.138, 0.002, 23.306], [6.238, 8.751, 23.72], [0.666, 0.003, 21.923], [8.54, 3.662, 19.627], [5.907, 5.074, 18.223], [6.232, 5.254, 23.718], [10.006, 6.802, 18.154], [8.674, 5.262, 23.66], [4.658, 7.373, 15.459], [5.487, 1.759, 18.113], [9.72, 4.105, 18.094], [6.647, 7.44, 15.304], [2.136, 6.998, 23.3], [0.793, 8.584, 17.764], [1.08, 0.112, 18.203], [4.796, 1.755, 22.199], [9.902, 8.752, 20.099], [6.234, 1.761, 23.722], [1.804, 1.98, 19.73], [1.917, 5.365, 20.083], [4.805, 8.749, 22.196], [2.673, 0.174, 19.634], [5.912, 0.005, 21.912], [9.213, 9.37, 17.696], [2.137, 3.502, 23.298], [5.919, 7.0, 21.898], [7.353, 7.387, 17.859], [0.143, 8.049, 15.891], [8.25, 3.838, 14.245], [0.739, 6.467, 14.757], [3.379, 0.296, 15.215], [5.527, 3.548, 10.396], [3.699, 2.228, 15.185], [3.398, 3.716, 13.903], [7.241, 5.814, 14.128], [7.357, 8.713, 19.974], [1.815, 2.326, 16.009], [2.862, 6.253, 14.557], [1.851, 6.583, 17.988], [9.836, 2.377, 16.255], [8.531, 9.127, 13.169], [0.548, 2.072, 17.933], [3.825, 0.282, 17.954], [5.125, 9.16, 16.567], [8.337, 9.503, 14.804], [6.95, 4.827, 16.614], [8.833, 4.305, 16.179], [0.763, 5.363, 18.709], [2.644, 8.688, 16.693]]}, "structure_after_r2SCAN": {"cell_angstrom": [10.5, 10.5, 29.0], "elements": "Si Si Si O Si O Si O O O O Si Si Si Si O O Si O Si Si O O Si O Si O O Si O O Si O Si O Si Si O Si Si Si O O O O O O O O Si O O O O Si O O O O O O O O O O O O O O O O O O Hf Hf O O O O O O O O O Hf O O O O O O O O Hf O O O Hf O Hf O O Hf O Hf Hf Hf O O O Hf O O Hf Hf O O Hf O O Hf Hf O O O Hf Hf O O Hf Hf O Hf O O O O Hf Hf O O Hf O O O O Sc O Sc Sc O Sc O O O O O V Sc O O O O Sc V O", "tags": "1011110001110111010111011010011010000100011100000101010010010000010101112111121121112221222121112212112211222222221122221121211112112121121212211111111111111111111111", "positions_angstrom": [[3.747, 5.308, 13.605], [4.583, 10.281, 6.188], [4.307, 6.751, 10.778], [10.208, 9.472, 12.696], [0.737, 8.41, 11.973], [7.873, 3.903, 10.176], [7.96, 3.932, 8.574], [3.571, 0.845, 5.431], [2.392, 4.998, 7.693], [2.206, 9.092, 12.057], [5.601, 6.378, 9.804], [8.345, 5.143, 11.228], [2.43, 1.911, 5.948], [3.782, 9.126, 12.443], [4.561, 1.198, 11.2], [3.425, 0.736, 10.087], [4.439, 0.126, 7.791], [0.553, 2.923, 15.114], [9.932, 1.533, 7.447], [9.188, 3.157, 13.03], [7.749, 0.948, 11.19], [4.069, 5.705, 12.0], [4.771, 2.489, 8.969], [3.719, 10.063, 16.306], [4.41, 2.739, 11.633], [3.667, 1.329, 8.593], [3.038, 6.557, 9.814], [2.744, 3.464, 5.519], [8.448, 7.494, 6.745], [5.165, 5.632, 14.372], [4.52, 8.256, 11.262], [3.612, 7.319, 6.476], [0.436, 4.544, 15.193], [7.721, 10.218, 6.007], [0.664, 5.128, 5.827], [2.115, 6.365, 8.524], [6.062, 6.389, 8.214], [8.354, 2.013, 12.227], [2.249, 4.91, 6.068], [8.604, 1.15, 8.3], [9.87, 1.815, 5.843], [4.404, 0.126, 12.367], [0.134, 8.314, 10.431], [8.799, 6.354, 10.237], [9.361, 3.34, 5.506], [0.924, 1.578, 5.378], [7.606, 2.42, 8.116], [9.434, 7.773, 8.023], [8.337, 8.736, 5.705], [9.965, 7.203, 9.467], [4.711, 6.505, 7.354], [6.212, 1.348, 10.756], [7.852, 10.403, 7.62], [7.583, 9.998, 11.861], [9.651, 4.77, 6.249], [9.295, 4.494, 7.822], [0.623, 6.177, 9.053], [6.132, 10.405, 5.662], [3.072, 6.178, 5.419], [9.556, 4.404, 12.012], [4.128, 8.732, 5.889], [7.008, 7.414, 7.439], [8.808, 6.131, 5.915], [6.715, 4.896, 8.204], [2.352, 7.602, 7.485], [4.218, 8.5, 13.836], [8.712, 0.802, 5.264], [0.683, 7.011, 12.733], [2.51, 1.845, 7.575], [8.739, 0.892, 9.886], [7.012, 5.29, 12.082], [0.07, 2.504, 13.605], [8.753, 1.931, 23.445], [3.338, 7.144, 19.309], [8.712, 10.402, 19.224], [1.711, 4.077, 17.959], [4.488, 1.929, 19.783], [8.723, 3.682, 21.491], [7.007, 3.21, 18.47], [9.509, 1.874, 19.498], [1.069, 8.917, 23.518], [4.671, 8.783, 19.75], [7.436, 5.536, 19.45], [4.591, 5.434, 19.839], [4.878, 5.419, 21.975], [8.757, 8.923, 23.454], [8.72, 0.17, 21.499], [9.027, 6.238, 15.192], [5.998, 3.672, 21.678], [3.508, 1.924, 23.457], [8.726, 7.181, 21.489], [4.755, 6.952, 17.652], [0.753, 7.176, 21.689], [3.221, 3.715, 19.414], [5.359, 2.087, 16.004], [9.973, 5.479, 19.932], [3.509, 8.914, 23.445], [7.467, 7.172, 23.071], [8.233, 7.534, 12.954], [10.133, 5.427, 21.976], [4.5, 3.799, 17.863], [6.834, 0.321, 18.296], [7.462, 3.677, 23.071], [3.474, 7.153, 21.497], [8.648, 7.24, 19.386], [6.012, 8.906, 18.281], [10.133, 8.922, 21.988], [3.468, 0.176, 21.5], [3.469, 3.664, 21.491], [3.507, 5.41, 23.451], [10.134, 1.925, 21.983], [1.066, 1.925, 23.513], [1.064, 5.425, 23.509], [7.465, 0.174, 23.079], [8.561, 8.015, 16.033], [2.152, 8.806, 19.354], [0.746, 3.675, 21.692], [2.218, 0.17, 23.088], [6.318, 8.92, 23.503], [0.747, 0.172, 21.705], [8.614, 3.806, 19.425], [6.003, 5.235, 18.02], [6.312, 5.423, 23.5], [10.046, 6.913, 17.943], [8.754, 5.431, 23.442], [4.66, 7.424, 15.395], [5.568, 1.919, 17.884], [9.826, 4.245, 17.919], [6.66, 7.477, 15.184], [2.217, 7.167, 23.082], [0.837, 8.713, 17.566], [1.12, 0.226, 18.051], [4.877, 1.924, 21.981], [9.976, 8.901, 19.883], [6.315, 1.93, 23.504], [1.914, 2.109, 19.541], [1.991, 5.516, 19.89], [4.885, 8.918, 21.978], [2.759, 0.288, 19.426], [5.992, 0.174, 21.694], [9.243, 9.452, 17.507], [2.217, 3.671, 23.08], [5.999, 7.169, 21.68], [7.371, 7.484, 17.702], [0.186, 8.143, 15.706], [8.252, 3.813, 14.173], [0.716, 6.496, 14.625], [3.395, 0.382, 15.006], [5.554, 3.576, 10.379], [3.718, 2.304, 14.974], [3.26, 3.817, 13.773], [7.206, 5.801, 14.117], [7.428, 8.884, 19.767], [1.856, 2.366, 15.88], [2.84, 6.338, 14.524], [1.904, 6.718, 17.782], [9.875, 2.416, 16.155], [8.542, 9.134, 13.076], [0.632, 2.188, 17.802], [3.891, 0.45, 17.734], [5.186, 9.296, 16.377], [8.311, 9.556, 14.692], [7.003, 4.968, 16.379], [8.897, 4.341, 16.039], [0.826, 5.494, 18.52], [2.71, 8.828, 16.556]]}, "run_times": ["melt and quench of 2 cells with the learned potential PET-MAD, 64 runs (166 atoms): 2,687 to 6,491 s each on 4 vCPUs (AMD EPYC, Intel Xeon).", "r²SCAN relaxation, 128 runs (166 atoms): 112 to 1,077 s each on 16 vCPUs (AMD EPYC, Intel Xeon).", "HSE06 single point, 4 runs (166 atoms): 555 to 1,062 s each on 16 vCPUs (AMD EPYC, Intel Xeon)."]}